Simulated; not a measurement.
{"formula": "Mn2WO5", "space_group": "C2/c", "property": "effective masses", "method": {"name": "r²SCAN+U without spin–orbit coupling or phonons, as the bare bands' conductivity masses, averaged over each edge's carriers at 300 K", "program": "The DFT code and BoltzTraP2 26.3.1", "known_error": "We have no test on magnets, whose masses depend strongly on the functional and the U."}, "notes": ["A carrier's mass is the harmonic mean over directions.", "The distance to the next band is the least at one k-point, among the states within 0.1 eV of the edge.", "Spin–orbit coupling on its heavy atoms can change the masses markedly.", "The moments are held in their order, which a real crystal may have lost at 300 K. Another order, even of nearly the same energy, can halve or double a heavy mass.", "These masses can depend strongly on the U, and with the same U two codes differed by a quarter in one of our tests. Real carriers in such a crystal may hop as small polarons, which are left out.", "Coordinates of k are in the reciprocal axes of the conventional cell.", "The remaining notes are on the crystal's structure and ground state.", "In our tests on oxides of divalent Mn or Ni, the gap in r²SCAN with a U was mostly too narrow, by up to 1.8 eV.", "r²SCAN+U can choose the wrong magnetic order, or give one to a crystal that really has none."], "values": {"electron_mass_mₑ": 1.7, "electron_masses_by_direction_mₑ": {"at 10° from c": 0.99, "along b": 1.9, "at 10° from the normal to the bc plane": 4.0}, "electron_density_of_states_mass_mₑ": 1.8, "effective_density_of_conduction_states_at_300_K_per_cm3": 6.1e+19, "conduction_bottom_at": "zone-boundary point k = (0.5, 0.5, 0)", "distance_to_the_next_conduction_band_of_its_spin_eV": 0.13, "hole_mass_mₑ": 2.8, "hole_masses_by_direction_mₑ": {"at 12° from [101]": 2.1, "at 12° from [10−1]": 2.9, "along b": 4.1}, "hole_density_of_states_mass_mₑ": 2.5, "effective_density_of_valence_states_at_300_K_per_cm3": 1e+20, "valence_top_at": "zone-boundary point k = (0.5, 0.5, 0)", "distance_to_the_next_valence_band_of_its_spin_eV": 0.14}, "structure": {"cell": {"a": 10.829, "b": 5.187, "c": 7.274, "beta": 111.72}, "sites": [["Mn", "8f", 0.1435, 0.4982, 0.2555], ["W", "4a", 0, 0, 0], ["O", "4e", 0, 0.8436, 0.25], ["O", "8f", 0.0801, 0.3092, 0.4614], ["O", "8f", 0.1698, 0.1469, 0.1366]], "relaxed_in": "r²SCAN+U (U = 1.7 eV on Mn and 3 eV on W)", "starting_structure": "a calculated one from the Alexandria database"}, "ground_state": {"method": "r²SCAN+U", "program": "dft", "energy_above_hull_meV_per_atom": 50, "magnetic_order": "antiferromagnetic"}, "notes_on_the_results": {"notes": ["The conduction band comes within 0.02 eV of its bottom at the zone-boundary point k = (0.5, 0.5, 0) too."]}, "run_times": {"this_property": ["r²SCAN+U single point with band energies, 5 runs (16 atoms, 200 k-points, spin-polarised): from 36 s (bands at 148 k-points) to 54 s (bands at 297 k-points) on 16 vCPUs (AMD EPYC), summing to 3.5 min.", "BoltzTraP2, band interpolation and Boltzmann transport (16 atoms, 12 bands, 681 irreducible k-points): 18 s on 4 vCPUs (AMD EPYC).", "Together these used 58 vCPU-minutes."]}}